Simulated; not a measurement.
{"formula": "Ba2YGaO5", "space_group": "P2_1/c", "property": "spin–orbit splittings at the band edges", "method": {"name": "r²SCAN with spin–orbit coupling", "program": "dft", "known_error": "In our tests on 11 semiconductors with no atom heavier than tellurium, r²SCAN's split-off energies were typically 5% under the measured ones (in Carrier and Wei, arXiv:cond-mat/0403409), while its gaps are usually too narrow, and its spin splittings have had only one test against measurement (Sakano et al., arXiv:1205.3005)."}, "notes": ["The bands, and so the gap, were made self-consistent with spin–orbit coupling, with no atom moved.", "The crystal has an inversion, which with time reversal keeps every level twofold, so no band's spins are split.", "Coordinates of k are in the reciprocal axes of the conventional cell.", "The remaining notes are on the crystal's structure and ground state.", "The gap in r²SCAN is typically 20 to 30% too narrow, by our tests."], "values": {"r²SCAN_gap_without_the_coupling_eV": 4.27, "r²SCAN_gap_with_the_coupling_eV": 4.26, "valence_top_at": "near k = (0.25, 0, 0.08)", "conduction_bottom_at": "Γ", "valence_spin_splitting_meV": 0, "valence_spin_splitting_coefficient_α_eV_Å": 0, "conduction_spin_splitting_meV": 0, "conduction_spin_splitting_coefficient_α_eV_Å": 0}, "structure": {"cell": {"a": 7.773, "b": 6.072, "c": 14.604, "beta": 120.36}, "sites": [["Ba", "4e", 0.1148, 0.2422, 0.1198], ["Ba", "4e", 0.3664, 0.7395, 0.349], ["Y", "4e", 0.1375, 0.2487, 0.3713], ["Ga", "4e", 0.3398, 0.7371, 0.083], ["O", "4e", 0.0252, 0.5461, 0.7727], ["O", "4e", 0.1639, 0.7348, 0.633], ["O", "4e", 0.2561, 0.5456, 0.479], ["O", "4e", 0.2868, 0.0382, 0.5192], ["O", "4e", 0.3905, 0.2351, 0.8246]], "relaxed_in": "r²SCAN", "starting_structure": "a guess, made by putting other elements into another crystal's structure, and relaxing or resizing it with learned potentials"}, "ground_state": {"method": "r²SCAN", "program": "dft", "energy_above_hull_meV_per_atom": 0, "magnetic_order": "none"}, "notes_on_the_results": {"notes": ["Without the coupling, neither edge is a threefold level that lies clear of the other bands, so no split-off energy is given."]}, "run_times": {"this_property": ["r²SCAN+SOC single point with band energies (36 atoms, 18 k-points, with a search for the band edges over many further k-points): 52 s on 16 vCPUs (AMD EPYC)."]}}